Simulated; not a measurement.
{"formula": "LaPdBi", "space_group": "P6_3mc", "property": "plasma frequency and Fermi velocity", "method": {"name": "r²SCAN+rVV10", "program": "The DFT code and BoltzTraP2 26.3.1", "known_error": "In our tests on 28 metals, its plasma frequencies missed the measured ones by 13% in the median and were mostly too high, most of all in the magnets Fe and FeSn, at 1.7 and 2.6 times the measured."}, "notes": ["BoltzTraP2 interpolated the bands from 1680 irreducible k-points. The sums over the Fermi surface are at 300 K, without spin–orbit coupling. The plasma frequency is Drude's, unscreened. All electrons are taken to have one mean free path λ, which isn't calculated. Correlations that make electrons heavier are left out."], "caution": "Some of these results are doubtful; see the notes after them.", "values": {"plasma_frequency_eV": 0.89, "rms_fermi_velocity_1e5_m_per_s": 3.2, "resistivity_times_mean_free_path_1e-16_ohm_m2": 229, "lowest_plasma_frequency_eV": 0.71, "highest_plasma_frequency_eV": 0.97, "resistivity_times_mean_free_path_along_best_axis_1e-16_ohm_m2": 215, "resistivity_times_mean_free_path_along_worst_axis_1e-16_ohm_m2": 262}, "structure": {"cell": {"a": 4.741, "c": 8.004}, "sites": [["La", "2a", 0, 0, 0], ["Pd", "2b", "1/3", "2/3", 0.1846], ["Bi", "2b", "1/3", "2/3", 0.7687]], "relaxed_in": "r²SCAN+rVV10", "starting_structure": "a calculated one from the Alexandria database"}, "ground_state": {"method": "r²SCAN+rVV10", "program": "dft", "energy_above_hull_meV_per_atom": 44, "magnetic_order": "none"}, "notes_on_the_results": {"notes": ["The plasma frequency is 0.97 eV in the ab plane and 0.71 along c, with a root mean square of 0.89. On their own k-mesh, these sums have 0.076 states per eV and atom at the Fermi level.", "The resistivity times λ is 215 × 10⁻¹⁶ Ω m² in the ab plane and 262 along c, with a harmonic mean of 229.", "In this method it has few carriers, whose number rests on a slight overlap of the bands, so these figures are only rough.", "The remaining notes are on the crystal's structure and ground state.", "The crystal lies 44 meV per atom above another structure of this formula, one from the Materials Project in space group F-43m."]}, "run_times": {"this_property": ["r²SCAN+rVV10 single point with band energies, 2 runs (6 atoms, 405 k-points): 25 s (bands at 56 k-points) and 29 s (bands at 120 k-points) on 4 vCPUs (Intel Xeon).", "r²SCAN+rVV10 single point with band energies, 7 runs (6 atoms, 405 k-points): from 13 s (bands at 280 k-points) to 65 s (bands at 1,680 k-points) on 16 vCPUs (Intel Xeon), summing to 3.3 min.", "BoltzTraP2, band interpolation and Boltzmann transport, 5 runs (6 atoms): from 5 s (5 bands, 56 irreducible k-points) to 39 s (4 bands, 1,680 irreducible k-points) on 4 vCPUs (AMD EPYC), summing to 65 s.", "Together these used 61 vCPU-minutes."]}}